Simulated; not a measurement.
{"formula": "Sc5Ni2Ru", "space_group": "I4/mcm", "property": "optical response and colour of a metal", "method": {"name": "r²SCAN", "program": "dft", "known_error": "In our tests on 21 metals, its reflectance near 633 nm missed the measured one by 4 percentage points in the median, but by 19 to 28 in copper, TiN and AuAl₂, and in an earlier test by 38 in VN."}, "notes": ["The spectrum is that of independent particles, without local fields or spin–orbit coupling. The free electrons' damping isn't calculated, but taken as 0.1 eV. The transitions between bands are smeared by 0.1 eV, and their lifetimes, which would smooth peaks and dips, are left out.", "A reflectance is a flat surface's at normal incidence, and the colour is that of its mirror reflection in daylight. They and ε are means over polarisations. The film is free-standing and has that mean ε, and the sunlight is AM1.5G. The sphere is far smaller than the wavelength, and a value for a range is a mean over photon energy. The dip is the lowest clear local minimum from 390 to 750 nm, and its place is only rough.", "The lowest plasmon is taken as the first energy at which ε₁ rises through zero with an ε₂ under 2, or under 5 if that zero is sharp. The strongest peak of energy loss can lie far higher. Over 8 eV ε₁ often grazes zero, so the plasmon can be many eV wide, and another zero could have counted. Its energy hasn't been tested against measurement."], "values": {"unscreened_plasma_energy_of_free_electrons_eV": 1.97, "least_unscreened_plasma_energy_over_polarisations_eV": 1.8, "polarisation_of_plasmon_and_onset": "across c", "lowest_plasmon_eV": 12.22, "interband_onset_eV": null, "reflectance_percent": {"450 nm": 54, "550 nm": 51, "633 nm": 53, "650 nm": 52}, "permittivity_at_633_nm": {"ε1": 2.6, "ε2": 22}, "dip_in_reflectance": {"wavelength_nm": 530, "reflectance_percent": 51}, "interband_ε2": {"0.5 eV": 76, "0.75 eV": 50, "1 eV": 36, "1.25 eV": 26, "1.5 eV": 22, "2 eV": 22, "3 eV": 18, "5 eV": 6.6}, "colour_CIELAB": {"L*": 77, "a*": 2, "b*": -1, "C*": 3}, "sunlight_absorbed_by_an_opaque_piece_percent": 43, "daylight_through_a_10_nm_film_percent": 22, "width_of_hyperbolic_range_eV": 0.0, "absorption_of_a_small_sphere_in_water_um2_per_um3": {"400 to 700 nm": 13, "700 to 1350 nm": 5.6}, "mean_interband_ε2_from_800_to_2500_nm": 39}, "structure": {"cell": {"a": 6.515, "c": 13.891}, "sites": [["Sc", "4c", 0, 0, 0], ["Sc", "16l", 0.1764, 0.6764, 0.1479], ["Ni", "8h", 0.3777, 0.8777, 0], ["Ru", "4a", 0, 0, 0.25]], "relaxed_in": "r²SCAN", "starting_structure": "a calculated one from the Alexandria database"}, "ground_state": {"method": "r²SCAN", "program": "dft", "energy_above_hull_meV_per_atom": 17, "magnetic_order": "none"}, "notes_on_the_results": {"notes": ["The free electrons' plasma energy is 1.97 eV (2.1 across c and 1.8 along c). The plasmon is given for light polarised across c, where the crystal conducts best. That polarisation's ε₁ first rises through zero at 0.64 eV, but with an ε₂ of 54 that is too damped to count as a plasmon. The lowest zero that is sharp, or has little loss, is the plasmon at 12.22 eV.", "For light polarised across c, the ε₂ of the transitions between bands is already over 1 at 0.3 eV, the lowest energy that is looked at, so no onset is given. A clear window, in which it stays under 1 just above the plasmon, is looked for only where the plasmon lies under 5 eV.", "At 633 nm, by axis, ε is 2.1 + 25i across c and 3.4 + 15i along c. Depending on the polarisation, it reflects 56% across c and 46% along c, a contrast of 10 points.", "The absorption of a small sphere of it in water has no strong, clear peak between 0.5 and 5 eV, but rises to 79 μm² per μm³ by 5 eV. The sphere's plasmon needs ε₁ near −3.5 and a small ε₂.", "From 0.64 eV to 1.13 eV, ε₁ is negative for one polarisation and positive for another, and that is the widest of several such stretches. But to count as hyperbolic it has to be larger in size than ε₂ in both, and no such range is 0.05 eV wide. Within that stretch it comes nearest at 0.80 eV, where ε is 3.8 + 45i across c and −11 + 56i along c."]}, "run_times": {"this_property": ["r²SCAN single point with independent-particle optics (16 atoms, 200 k-points, 100-point k-mesh for the optics, 274 bands, k·p interpolation between the k-points): 2.4 min on 4 vCPUs (AMD EPYC)."]}}